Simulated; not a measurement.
{"formula": "CaAgGa3", "space_group": "Cmcm", "property": "plasma frequency and Fermi velocity", "method": {"name": "r²SCAN", "program": "The DFT code and BoltzTraP2 26.3.1", "known_error": "In our tests on 28 metals, its plasma frequencies missed the measured ones by 13% in the median and were mostly too high, most of all in the magnets Fe and FeSn, at 1.7 and 2.6 times the measured."}, "notes": ["BoltzTraP2 interpolated the bands from 440 irreducible k-points. The sums over the Fermi surface are at 300 K, without spin–orbit coupling. The plasma frequency is Drude's, unscreened. All electrons are taken to have one mean free path λ, which isn't calculated. Correlations that make electrons heavier are left out."], "caution": "The crystal's structure or ground state is in some doubt; see the notes after the results.", "structure": {"cell": {"a": 6.015, "b": 11.307, "c": 5.896}, "sites": [["Ca", "4c", 0, 0.2503, 0.25], ["Ag", "4c", 0, 0.6351, 0.25], ["Ga", "4c", 0, 0.8592, 0.25], ["Ga", "8e", 0.2395, 0, 0]], "relaxed_in": "r²SCAN", "starting_structure": "a calculated one from the Alexandria database"}, "values": {"plasma_frequency_eV": 5.44, "rms_fermi_velocity_1e5_m_per_s": 8.5, "resistivity_times_mean_free_path_1e-16_ohm_m2": 15.1, "lowest_plasma_frequency_eV": 5.06, "highest_plasma_frequency_eV": 5.81, "resistivity_times_mean_free_path_along_best_axis_1e-16_ohm_m2": 13.8, "resistivity_times_mean_free_path_along_worst_axis_1e-16_ohm_m2": 16.9}, "ground_state": {"method": "r²SCAN", "program": "dft", "energy_above_hull_meV_per_atom": 26, "magnetic_order": "none"}, "notes_on_the_results": {"notes": ["The plasma frequency is 5.81 eV along c, 5.42 along a and 5.06 along b, with a root mean square of 5.44. On their own k-mesh, these sums have 0.31 states per eV and atom at the Fermi level.", "The resistivity times λ is 13.8 × 10⁻¹⁶ Ω m² along c, 14.8 along a and 16.9 along b, with a harmonic mean of 15.1.", "The remaining notes are on the crystal's structure and ground state.", "Another structure of this formula, one built by analogy with a form of EuAgGa₃, in space group I-4m2, lies 22 meV per atom below the crystal."]}, "run_times": {"this_property": ["r²SCAN single point with band energies, 5 runs (10 atoms, 240 k-points): from 9 s (bands at 72 k-points) to 30 s (bands at 320 k-points) on 16 vCPUs (AMD EPYC), summing to 1.7 min.", "BoltzTraP2, band interpolation and Boltzmann transport, 3 runs (10 atoms, 6 bands): from 17 s (72 irreducible k-points) to 19 s (440 irreducible k-points) on 4 vCPUs (AMD EPYC), summing to 53 s.", "Together these used 30 vCPU-minutes."]}}